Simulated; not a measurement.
{"material": "Pm-3m SrMg(110) on Fd-3m ZrMo₂(110)", "family": "joints between two conductors", "design": {"substrate": "ZrMo2", "film": "SrMg", "fit": 1}, "method": "One abrupt interface between two stoichiometric slabs in vacuum, at 0 K, with the film strained to the substrate. Indices are on the axes of each space group's standard setting. Each crystal was relaxed beforehand in r²SCAN+rVV10 in VASP. The learned potential PET-MAD ranked its faces and endings, and with D3 chose the arrangement, and but for magnetic metals and some other magnets set the film's thinning and inner displacements and each slab's far face, which DFT holds as they are. r²SCAN+rVV10 in our DFT code (PAW, 480 eV, dipole correction) relaxed up to 6 Å on each side of the interface, and the same atoms of each slab alone, for up to three pairs of endings. The values are those of the pair with the highest work of separation less the cost of its two cuts, which is the potential's less what the bare slabs gain in DFT.", "check_against_measurements": {"summary": "The works were compared with published values for 30 pairs. The 6 pairs of solid elements, whose values rest on estimated surface energies, were 0.27 J/m² off (root mean square), but the 24 of a metal on a carbide, nitride or boride, mostly measured as liquid drops and then raised by 28% (the median by which the solid metals' calculated surface energies exceed their liquids' measured surface tensions), were 1.3 J/m² too high on average, and their differences hardly beat predicting none (1.15 against 1.26 J/m²). The work functions of 41 faces, nearly all of elements, were 0.31 eV off, and 0.11 eV too low on average. Works between other compounds, and the distance, are unchecked. About a fifth of the library was added after this comparison: most of its magnets, ordered alloys and semimetals, every crystal of over 24 atoms, and those with Pr, Nd or a noble gas.", "properties": {"work of separation": {"bar": "missed, with an error in a change of 1.18 J/m², against a bar of 0.45 and 1.44 for predicting no change", "least_change_taken_as_resolved": "1.45 J/m²"}, "contact potential": {"bar": "missed, with an error in a change of 0.41 eV, against a bar of 0.30 and 0.82 for predicting no change", "least_change_taken_as_resolved": "0.45 eV"}}}, "warnings": ["Nothing tests how far the two crystals would react in time, or whether this interface could be grown. Other faces, endings or oxygen contents can give very different values."], "caution": "Some of these results are doubtful; see the notes after them.", "substrate": {"formula": "ZrMo2", "space_group": "Fd-3m", "lattice_lengths_A": [7.587, 7.587, 7.587], "face": "(110)", "cells_in_the_ending": 1, "outer_planes_before_relaxing": "Mo, Zr₂Mo₂ at 1.3 Å, Mo₂ at 2.7 Å (the cut goes through a plane of Mo₂, and leaves it partly filled, with Mo)", "on_the_relaxed_bare_face": "each element's outermost atom lies at a depth of 0.0 Å for Mo and 1.1 Å for Zr", "bare_work_function_eV": 4.13}, "film": {"formula": "SrMg", "space_group": "Pm-3m", "lattice_lengths_A": [4.179, 4.179, 4.179], "face": "(110)", "cells_in_the_ending": 1, "outer_planes_before_relaxing": "SrMg, SrMg at 3.0 Å", "on_the_relaxed_bare_face": "each element's outermost atom lies at a depth of 0.0 Å for Sr and 0.1 Å for Mg", "note": "The lattice lengths are the unstrained crystal's, and the bare levels the strained film's.", "bare_work_function_eV": 2.78}, "fit": "3 cells of SrMg(110) on 2 of ZrMo₂(110), with [1-11] along [001], in 81.4 Å² and 84 atoms; the film is strained by +4.8% and +4.8% in the plane and −2.9% along its normal", "values": {"work_of_separation_J_per_m2": 2.14, "shortest_distance_across_A": 2.91, "contact_potential_eV": -1.35}, "standard_errors": {"work_of_separation_J_per_m2": 0.04, "contact_potential_eV": 0.12, "shortest_distance_across_A": 0.04}, "definitions": {"work_of_separation_J_per_m2": "The energy to part the interface into two relaxed slabs, with the film still strained.", "shortest_distance_across_A": "The shortest distance between an atom of the substrate and one of the film.", "contact_potential_eV": "The film's work function less the substrate's, on the bare faces that join.", "standard_errors": "Rough allowances for tied endings, a field in a slab, charge in r²SCAN's bands or a semimetal's gap on the k-mesh. They aren't statistical, and leave out the method's own error."}, "search": ["the learned potential PET-MAD, with D3's dispersion, relaxed 30 placings of 3 pairs of endings, and has a work of separation of 2.07 J/m² for this one", "ZrMo₂ ends, before relaxing and in one cell of its face, in Mo, Zr₂Mo₂ at 1.3 Å, Mo₂ at 2.7 Å (the cut goes through a plane of Mo₂, and leaves it partly filled, with Mo)", "SrMg ends, before relaxing and in one cell of its face, in SrMg, SrMg at 3.0 Å"], "other_endings": ["in the same DFT with ZrMo₂ ending in Mo₂, Zr₂Mo₂ at 1.3 Å, Mo₂ at 2.7 Å, which ranks 0.08 J/m² behind: contact potential −1.11 eV and work of separation 2.10 J/m², with a bare work function of 3.89 eV for ZrMo₂ and Mg–Mo nearest across (its joined cell's furthest atom, of Sr, moved 1.23 Å; less sure, for a rearranged joined cell and a slab that may have changed form)", "in the same DFT with ZrMo₂ ending in Zr₂Mo₂, Mo₂ at 1.3 Å, Zr₂Mo₂ at 2.7 Å, which ranks 0.08 J/m² behind: contact potential −1.17 eV and work of separation 2.06 J/m², with a bare work function of 3.95 eV for ZrMo₂ and Mg–Mo nearest across (its joined cell's furthest atom, of Mg, moved 2.08 Å; less sure, for a rearranged joined cell)", "another pair of endings ties with the first, in this ranking or in the potential's alone, so its values could have come first"], "bonding": "shortest distance across 2.91 Å (Sr–Mo, the film's atom first); contacts within 1.17 times their covalent radii and 0.7 Å of both atoms' shortest: Sr–Mo 7.4 per nm² at 2.91–3.72 Å, Mg–Mo 12.3 per nm² at 2.94–3.15 Å, Mg–Zr 6.1 per nm² at 3.08–3.61 Å, Sr–Zr 2.5 per nm² at 3.54–3.68 Å", "structure": {"cell_A": [[0.0, 7.587, 0.0], [-10.73, 0.0, 0.0], [0.0, 0.0, 38.4]], "symbols": "Mo Zr Zr Mo Mo Mo Mo Zr Zr Mo Mo Mo Mo Zr Zr Mo Mo Mo Mo Zr Zr Mo Mo Mo Mo Zr Zr Mo Mo Mo Mo Zr Zr Mo Mo Mo Mo Zr Zr Mo Mo Mo Mo Zr Zr Mo Mo Mo Mo Zr Zr Mo Mo Mo Mo Zr Zr Mo Mo Mo Sr Mg Sr Mg Sr Mg Sr Mg Sr Mg Sr Mg Sr Mg Sr Mg Sr Mg Sr Mg Sr Mg Sr Mg", "substrate_atoms": 60, "positions_from_the_learned_potential_A": [[-2.68, 2.63, 7.62], [-2.68, 5.55, 8.67], [-5.36, 3.6, 8.67], [-4.06, 0.79, 8.64], [-1.29, 0.79, 8.64], [-5.36, 6.59, 9.8], [-2.68, 2.79, 10.0], [-5.36, 1.86, 11.28], [-2.68, 7.56, 11.24], [-1.32, 4.75, 11.26], [-4.04, 4.75, 11.26], [-2.68, 2.86, 12.61], [-5.37, 6.62, 12.6], [-2.68, 5.69, 13.92], [-5.36, 3.79, 13.92], [-4.02, 0.95, 13.92], [-1.34, 0.95, 13.92], [-5.37, 6.63, 15.26], [-2.68, 2.86, 15.24], [-5.37, 1.88, 16.56], [-2.68, 0.0, 16.56], [-1.31, 4.78, 16.57], [-4.04, 4.75, 16.57], [-2.66, 2.87, 17.86], [-5.38, 6.6, 18.01], [-2.71, 5.65, 19.15], [-5.33, 3.64, 19.2], [-3.99, 0.84, 19.17], [-1.4, 0.96, 19.33], [-2.44, 3.05, 20.3], [-8.04, 2.63, 7.62], [-8.04, 5.55, 8.67], [-10.73, 3.6, 8.67], [-9.43, 0.79, 8.64], [-6.65, 0.79, 8.64], [-10.72, 6.59, 9.8], [-8.04, 2.79, 10.0], [-10.73, 1.86, 11.28], [-8.04, 7.56, 11.24], [-6.69, 4.75, 11.26], [-9.4, 4.75, 11.26], [-8.05, 2.86, 12.61], [-0.0, 6.62, 12.6], [-8.05, 5.69, 13.92], [0.0, 3.79, 13.92], [-9.39, 0.95, 13.92], [-6.71, 0.95, 13.92], [-10.73, 6.64, 15.28], [-8.05, 2.86, 15.26], [-0.0, 1.89, 16.59], [-8.06, 0.0, 16.62], [-6.7, 4.76, 16.61], [-9.39, 4.78, 16.59], [-8.04, 2.81, 17.87], [-0.02, 6.69, 18.07], [-8.04, 5.64, 19.25], [-10.7, 3.78, 19.15], [-9.51, 0.84, 19.31], [-6.59, 0.82, 19.28], [-8.08, 2.65, 20.28], [-9.37, 1.6, 30.78], [-2.21, 0.33, 30.66], [-0.42, 6.66, 27.9], [-0.42, 2.87, 27.96], [-9.33, 1.61, 25.08], [-2.04, 0.32, 24.93], [-0.41, 6.29, 21.76], [-0.04, 2.27, 21.85], [-2.22, 4.13, 30.78], [-5.79, 2.86, 30.66], [-4.0, 1.6, 27.9], [-4.0, 5.4, 27.96], [-2.21, 4.08, 24.82], [-5.77, 2.82, 25.26], [-4.29, 1.61, 22.27], [-5.26, 6.24, 20.94], [-5.79, 6.66, 30.78], [-9.37, 5.39, 30.66], [-7.58, 4.13, 27.9], [-7.57, 0.34, 27.96], [-5.75, 6.67, 25.04], [-9.48, 5.57, 25.1], [-7.58, 4.24, 22.65], [-7.85, 0.29, 21.96]], "relaxed_positions_A": [[-2.68, 2.63, 7.62], [-2.68, 5.55, 8.67], [-5.36, 3.6, 8.67], [-4.06, 0.79, 8.64], [-1.29, 0.79, 8.64], [-5.36, 6.59, 9.8], [-2.68, 2.79, 10.0], [-5.36, 1.86, 11.28], [-2.68, 7.56, 11.24], [-1.32, 4.75, 11.26], [-4.04, 4.75, 11.26], [-2.68, 2.86, 12.61], [-5.37, 6.62, 12.6], [-2.68, 5.69, 13.92], [-5.36, 3.79, 13.92], [-4.02, 0.95, 13.92], [-1.34, 0.95, 13.92], [-5.37, 6.63, 15.25], [-2.68, 2.84, 15.25], [-5.37, 1.86, 16.6], [-2.68, 0.01, 16.6], [-1.32, 4.78, 16.56], [-4.02, 4.75, 16.57], [-2.68, 2.88, 17.9], [-5.35, 6.65, 18.02], [-2.7, 5.68, 19.13], [-5.34, 3.66, 19.19], [-4.03, 0.86, 19.25], [-1.33, 0.99, 19.35], [-2.49, 3.07, 20.34], [-8.04, 2.63, 7.62], [-8.04, 5.55, 8.67], [-10.73, 3.6, 8.67], [-9.43, 0.79, 8.64], [-6.65, 0.79, 8.64], [-10.72, 6.59, 9.8], [-8.04, 2.79, 10.0], [-10.73, 1.86, 11.28], [-8.04, 7.56, 11.24], [-6.69, 4.75, 11.26], [-9.4, 4.75, 11.26], [-8.05, 2.86, 12.61], [-0.0, 6.62, 12.6], [-8.05, 5.69, 13.92], [0.0, 3.79, 13.92], [-9.39, 0.95, 13.92], [-6.71, 0.95, 13.92], [-10.72, 6.66, 15.27], [-8.05, 2.83, 15.26], [0.01, 1.89, 16.62], [-8.05, -0.01, 16.64], [-6.69, 4.76, 16.6], [-9.39, 4.78, 16.6], [-8.03, 2.84, 17.9], [-0.01, 6.71, 18.09], [-8.02, 5.66, 19.23], [-10.71, 3.81, 19.13], [-9.45, 0.88, 19.37], [-6.62, 0.85, 19.34], [-8.08, 2.75, 20.35], [-9.42, 1.62, 30.82], [-2.26, 0.36, 30.7], [-0.47, 6.68, 27.94], [-0.47, 2.89, 28.0], [-9.32, 1.7, 25.11], [-2.07, 0.38, 24.94], [-0.42, 6.34, 21.77], [-0.02, 2.31, 21.83], [-2.27, 4.15, 30.82], [-5.84, 2.88, 30.7], [-4.05, 1.62, 27.94], [-4.05, 5.42, 28.0], [-2.22, 4.12, 24.83], [-5.77, 2.9, 25.3], [-4.39, 1.68, 22.34], [-5.23, 6.25, 20.94], [-5.85, 6.68, 30.82], [-9.42, 5.41, 30.7], [-7.63, 4.15, 27.94], [-7.62, 0.36, 28.0], [-5.79, 6.75, 25.12], [-9.48, 5.73, 25.12], [-7.56, 4.35, 22.73], [-7.85, 0.34, 22.03]], "largest_force_eV_per_A": 0.015}, "notes_on_the_results": {"warnings": ["The joined cell has rearranged, moving an atom of Mg in SrMg by 1.9 Å, and another search could end elsewhere.", "The crystals have begun to react or mix, and the values include that. These atoms have lost at least half of their shortest bonds to their own crystal, and are bonded to the other: 1 Mg of SrMg (from Sr to Mo)."]}, "run_times": ["structure search with the learned potential PET-MAD and D3 (84 atoms): 142 s on 16 vCPUs (Intel Xeon).", "r²SCAN+rVV10 relaxation of a slab in our DFT code, 7 runs (24 to 84 atoms): 13 to 260 s each on 16 vCPUs (AMD EPYC, Intel Xeon).", "r²SCAN+rVV10 single point of a slab in our DFT code, 7 runs (24 to 84 atoms): 14 to 137 s each on 16 vCPUs (AMD EPYC)."]}